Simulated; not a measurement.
{"formula": "Ti6AlSi", "space_group": "P-6m2", "property": "relaxed structure and formation energy", "method": {"name": "r²SCAN", "program": "dft", "known_error": "On alloys and other crystals with few anions or none in our tests, it missed measured formation enthalpies by 0.05 eV per atom and volumes by 1.5% on average. Its competing phases and elements may have used any of our builds. Put on one zero, their energies agreed within 0.13 meV per atom in nine of ten, but about one magnetic run in fifty ended in another state."}, "notes": ["A learned potential took the relaxation's first steps, and DFT finished it. No distortion of lower symmetry was looked for, except any that an order of spins or orbitals brings, so the crystal may be unstable against one.", "The hull is built from a list of measured and predicted phases of these elements, in the same method. Most of those were relaxed by a learned potential and then loosely by DFT, which in a few left the potential's cell as it was.", "In our tests the cohesive energies of 22 transition metals missed by 0.4 eV per atom on average, and a compound carries its elements' errors in proportion.", "The states at the Fermi level are averaged over about 0.1 eV.", "A label such as Ti1 counts that element's sites, in the structure's order.", "The formation energy is relative to ω-Ti (lower in r²SCAN than its usual form), fcc Al and diamond Si.", "Our list of phases has no other structure of this formula, so none was compared."], "structure": {"cell": {"a": 5.685, "c": 4.571}, "sites": [["Ti", "3j", 0.494, 0.506, 0], ["Ti", "3k", 0.8366, 0.1634, 0.5], ["Al", "1a", 0, 0, 0], ["Si", "1d", "1/3", "2/3", 0.5]], "relaxed_in": "r²SCAN", "before_relaxation": {"source": "a calculated one from the Alexandria database", "space_group": "P-6m2", "cell": {"a": 5.684, "c": 4.591}, "sites": [["Ti", "3j", 0.4945, 0.5055, 0], ["Ti", "3k", 0.8357, 0.1643, 0.5], ["Al", "1a", 0, 0, 0], ["Si", "1d", "1/3", "2/3", 0.5]]}}, "values": {"formation_energy_eV_per_atom": -0.382, "energy_above_hull_meV_per_atom": 34, "cohesive_energy_eV_per_atom": 4.93, "band_gap_eV": 0.0, "states_at_fermi_level_per_eV_per_atom": 0.61, "unenhanced_sommerfeld_coefficient_mJ_per_K2_per_mol_of_atoms": 1.45, "density_g_per_cm3": 4.44, "volume_Å3_per_atom": 15.99, "magnetic_order": "none", "dimensions_of_bonding": 3, "is_polar": false, "nearest_neighbours_Å": {"Ti–Ti": 2.74, "Ti–Si": 2.78, "Ti–Al": 2.8}, "neighbours": {"Ti1": "8 Ti (2 at 2.74, 4 at 2.84 and 2 at 2.95 Å), 2 Si at 2.78 Å and 2 Al at 2.84 Å [anticuboctahedron]", "Ti2": "8 Ti (2 at 2.79, 4 at 2.84 and 2 at 2.90 Å), 2 Al at 2.80 Å and 2 Si at 2.84 Å [anticuboctahedron]", "Al": "12 Ti (6 at 2.80 and 6 at 2.84 Å) [anticuboctahedron]", "Si": "12 Ti (6 at 2.78 and 6 at 2.84 Å) [anticuboctahedron]"}, "shortest_distances_of_other_pairs_Å": {"Al–Si": 4.0}, "lowest_mixture_of_other_formulas": [{"formula": "Ti3Al", "space_group": "P6_3/mmc", "share_of_atoms": 0.5, "formation_energy_eV_per_atom": -0.296, "structure_is_from": "the Materials Project"}, {"formula": "Ti2Si", "space_group": "I4/mcm", "share_of_atoms": 0.375, "formation_energy_eV_per_atom": -0.714, "structure_is_by_analogy": true}, {"formula": "Ti", "share_of_atoms": 0.125}], "energy_above_that_mixture_meV_per_atom": 34}, "notes_on_the_results": {"notes": ["The relaxed crystal is itself among the listed phases, one from Alexandria.", "No lower state came from starting with parallel or opposed spins."]}, "run_times": {"relaxation_and_ground_state": ["The learned potential PET-MAD, first guess at the structure, which DFT may not use (8 atoms): 13 s on 4 vCPUs (AMD EPYC).", "r²SCAN single point, 11 runs: from 4 s (8 atoms, 80 k-points, spin-polarised) to 69 s (16 atoms, 144 k-points, spin-polarised, light settings) on 4 vCPUs, summing to 5.4 min.", "r²SCAN relaxation (8 atoms, 392 k-points, 5 steps): 17 s on 4 vCPUs (Intel Xeon Platinum 8488C).", "r²SCAN single point with band energies (8 atoms, 441 k-points, bands at 166 k-points): 20 s on 4 vCPUs (Intel Xeon 6975P-C).", "Together these used 25 vCPU-minutes."]}}